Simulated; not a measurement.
{"formula": "CaScSn2", "space_group": "Amm2", "property": "electric field gradients and quadrupole couplings", "method": {"name": "r²SCAN", "program": "dft", "known_error": "In our tests on 74 crystals, 83 quadrupole couplings of various elements lay typically 10% from the measured ones, and within 25% four times in five, though small ones can be far off."}, "notes": ["The gradients are for atoms at rest. Vzz is the tensor's principal value of largest size. A coupling is the size of eQVzz/h, for the isotope's tabulated quadrupole moment Q (Stone, IAEA, INDC(NDS)-0833, 2021). A site's number counts its element's sites in the structure's order.", "Spin–orbit coupling is left out, which can move the gradients at and beside Sn. In our tests it moved some heavy elements' by next to nothing, and Bi's in Bi₂Se₃ by over half."], "caution": "Some of these results are doubtful; see the notes after them.", "structure": {"cell": {"a": 4.213, "b": 4.514, "c": 11.213}, "sites": [["Ca", "2a", 0, 0, 0], ["Sc", "2b", 0.5, 0, 0.2638], ["Sn", "2a", 0, 0, 0.7286], ["Sn", "2b", 0.5, 0, 0.5457]], "relaxed_in": "r²SCAN", "starting_structure": "a guess, made by putting other elements into a known structure and scaling its cell"}, "values": {"sites": {"Ca": {"Vzz_1e21_V_per_m2": -0.61, "asymmetry": 0.1, "isotope": "43Ca", "quadrupole_coupling_size_MHz": 0.603, "highest_NQR_line_MHz": 0.129}, "Sc": {"Vzz_1e21_V_per_m2": -0.21, "asymmetry": 0.87, "Vzz_axis": "along b", "isotope": "45Sc", "quadrupole_coupling_size_MHz": 1.1, "highest_NQR_line_MHz": 0.217}, "Sn1": {"Vzz_1e21_V_per_m2": -13.4, "asymmetry": 0.26}, "Sn2": {"Vzz_1e21_V_per_m2": -16.4, "asymmetry": 0.35}}}, "ground_state": {"method": "r²SCAN", "program": "dft", "energy_above_hull_meV_per_atom": 108, "magnetic_order": "none"}, "notes_on_the_results": {"notes": ["At Ca, Sn1 and Sn2, a coarser mesh of k-points may change the gradient by up to a quarter, or by 0.04 × 10²¹ V/m² where it is small.", "Where the asymmetry is near 1, Vzz's sign and axis say little."]}, "run_times": {"this_property": ["r²SCAN single point with electric field gradients, 2 runs (4 atoms): 19 s (3,840 k-points) and 29 s (9,600 k-points) on 16 vCPUs (AMD EPYC)."]}}